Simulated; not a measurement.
{"series": "Core levels of the products of the adsorption of PH3 on the close-packed faces of bare metals", "what_changes": "the metal", "about": "These values are gathered from the members' own records, and the series may have further members that aren't given here. A pair of members is compared in the methods that have both. The methods disagree on it if two put it in opposite orders, each by more than any stated margin, and it's otherwise too close to tell if one is within that margin. Signs are counted likewise. A percentage is null where the mean size is within the margin. Agreement between methods doesn't show that they're right.", "quantities": [{"quantity": "P 2p3/2 binding energy from the Fermi level, in eV", "methods_and_checks": ["Plane-wave PAW DFT in VASP 6.6.1, as the difference of total energies with and without a core hole, corrected on a surface for the hole's periodic images. Each functional takes the same structure, which r²SCAN+rVV10 in our DFT code relaxed, mostly from a learned potential's proposal. Each element's binding energies are tied to one measured line, so the functionals' agreement on their size shows little, and it's their changes between members that test them. The runs have a frozen core, and on our test molecules r²SCAN's 2p shifts of Al, Si, P and S were on average 6 to 7% larger than all-electron PySCF's, by up to 0.6 eV, and some metals' were off by as large a share or more. A small shift whose initial- and final-state parts nearly cancel can be off by a larger one. A member with unlike atoms of an element gives the sort that its note names. Unless the quantity names an element, that atom can be of another element from one member to the next, as the one that binds comes first. Outside metals each face has its own zero, its vacuum level, so a change of binding energy between faces includes that of their potentials, and spectra wouldn't show it as it stands. Members can differ in their site and coverage, and their own records have the known errors."], "members": [{"member": "bare Co(0001)", "note": "2p3/2 of P in PH2, bonded to 2 H, and to 3 Co of the surface; its sort is unchecked against measurements", "r²SCAN": 129.43, "RPBE": 129.51, "PBEsol": 129.56}, {"member": "bare Mo(110)", "note": "2p3/2 of P, bonded to 4 Mo of the surface; its sort is unchecked against measurements", "r²SCAN": 127.97, "RPBE": 128.09, "PBEsol": 128.23}, {"member": "bare Ru(0001)", "note": "2p3/2 of P, bonded to 3 Ru of the surface; its sort is unchecked against measurements", "r²SCAN": 128.18, "RPBE": 128.28, "PBEsol": 128.4}, {"member": "bare Rh(111)", "note": "2p3/2 of P in HP, bonded to H, and to 3 Rh of the surface; its sort is unchecked against measurements", "r²SCAN": 129.29, "RPBE": 129.34, "PBEsol": 129.41}, {"member": "bare Ta(110)", "note": "2p3/2 of P, bonded to 4 Ta of the surface; its sort is unchecked against measurements", "r²SCAN": 127.55, "RPBE": 127.7, "PBEsol": 127.83}, {"member": "bare W(110)", "note": "2p3/2 of P in HP, bonded to H, and to 4 W of the surface; its sort is unchecked against measurements", "r²SCAN": 129.2, "RPBE": 129.27, "PBEsol": 129.34}, {"member": "bare Ir(111)", "note": "2p3/2 of P in PH2, bonded to 2 H, and to 2 Ir of the surface; its sort is unchecked against measurements", "r²SCAN": 129.94, "RPBE": 129.96, "PBEsol": 129.96}], "agreement": {"margin": 0.1, "all methods": {"on_each_member's_sign": {"agree": 7, "disagree": 0}, "on_each_pair's_order": {"agree": 20, "disagree": 0, "too_close_to_tell": 1}}, "RPBE against r²SCAN": {"on_each_member's_sign": {"agree": 7, "disagree": 0}, "on_each_pair's_order": {"agree": 20, "disagree": 0, "too_close_to_tell": 1}, "mean_difference": 0.0843, "mean_absolute_difference_as_percent_of_the_mean_size": 0.1, "mean_absolute_difference_in_changes_between_members_as_percent_of_their_mean_size": 5.0}, "PBEsol against r²SCAN": {"on_each_member's_sign": {"agree": 7, "disagree": 0}, "on_each_pair's_order": {"agree": 20, "disagree": 0, "too_close_to_tell": 1}, "mean_difference": 0.167, "mean_absolute_difference_as_percent_of_the_mean_size": 0.1, "mean_absolute_difference_in_changes_between_members_as_percent_of_their_mean_size": 10.3}}}, {"quantity": "shift from free PH3's P bonded to 3 H, in eV", "methods_and_checks": ["Plane-wave PAW DFT in VASP 6.6.1, as the difference of total energies with and without a core hole, corrected on a surface for the hole's periodic images. Each functional takes the same structure, which r²SCAN+rVV10 in our DFT code relaxed, mostly from a learned potential's proposal. Each element's binding energies are tied to one measured line, so the functionals' agreement on their size shows little, and it's their changes between members that test them. The runs have a frozen core, and on our test molecules r²SCAN's 2p shifts of Al, Si, P and S were on average 6 to 7% larger than all-electron PySCF's, by up to 0.6 eV, and some metals' were off by as large a share or more. A small shift whose initial- and final-state parts nearly cancel can be off by a larger one. A member with unlike atoms of an element gives the sort that its note names. Unless the quantity names an element, that atom can be of another element from one member to the next, as the one that binds comes first. Outside metals each face has its own zero, its vacuum level, so a change of binding energy between faces includes that of their potentials, and spectra wouldn't show it as it stands. Members can differ in their site and coverage, and their own records have the known errors."], "members": [{"member": "bare Co(0001)", "note": "2p3/2 of P in PH2, bonded to 2 H, and to 3 Co of the surface; counted from free PH3's P bonded to 3 H; its sort is unchecked against measurements", "r²SCAN": -2.6, "RPBE": -2.75, "PBEsol": -2.37}, {"member": "bare Mo(110)", "note": "2p3/2 of P, bonded to 4 Mo of the surface; counted from free PH3's P bonded to 3 H; its sort is unchecked against measurements", "r²SCAN": -4.43, "RPBE": -4.5, "PBEsol": -4.07}, {"member": "bare Ru(0001)", "note": "2p3/2 of P, bonded to 3 Ru of the surface; counted from free PH3's P bonded to 3 H; its sort is unchecked against measurements", "r²SCAN": -3.81, "RPBE": -3.89, "PBEsol": -3.46}, {"member": "bare Rh(111)", "note": "2p3/2 of P in HP, bonded to H, and to 3 Rh of the surface; counted from free PH3's P bonded to 3 H; its sort is unchecked against measurements", "r²SCAN": -2.62, "RPBE": -2.73, "PBEsol": -2.34}, {"member": "bare Ta(110)", "note": "2p3/2 of P, bonded to 4 Ta of the surface; counted from free PH3's P bonded to 3 H; its sort is unchecked against measurements", "r²SCAN": -4.6, "RPBE": -4.69, "PBEsol": -4.33}, {"member": "bare W(110)", "note": "2p3/2 of P in HP, bonded to H, and to 4 W of the surface; counted from free PH3's P bonded to 3 H; its sort is unchecked against measurements", "r²SCAN": -2.92, "RPBE": -3.09, "PBEsol": -2.78}, {"member": "bare Ir(111)", "note": "2p3/2 of P in PH2, bonded to 2 H, and to 2 Ir of the surface; counted from free PH3's P bonded to 3 H; its sort is unchecked against measurements", "r²SCAN": -1.54, "RPBE": -1.72, "PBEsol": -1.44}], "agreement": {"margin": 0.1, "all methods": {"on_each_member's_sign": {"agree": 7, "disagree": 0}, "on_each_pair's_order": {"agree": 20, "disagree": 0, "too_close_to_tell": 1}}, "RPBE against r²SCAN": {"on_each_member's_sign": {"agree": 7, "disagree": 0}, "on_each_pair's_order": {"agree": 20, "disagree": 0, "too_close_to_tell": 1}, "mean_difference": -0.121, "mean_absolute_difference_as_percent_of_the_mean_size": 3.8, "mean_absolute_difference_in_changes_between_members_as_percent_of_their_mean_size": 4.1}, "PBEsol against r²SCAN": {"on_each_member's_sign": {"agree": 7, "disagree": 0}, "on_each_pair's_order": {"agree": 20, "disagree": 0, "too_close_to_tell": 1}, "mean_difference": 0.247, "mean_absolute_difference_as_percent_of_the_mean_size": 7.7, "mean_absolute_difference_in_changes_between_members_as_percent_of_their_mean_size": 8.9}}}, {"quantity": "shift from the substrate's own line, of a surface atom that the species has changed, in eV", "methods_and_checks": ["Plane-wave PAW DFT in VASP 6.6.1, as the difference of total energies with and without a core hole, corrected on a surface for the hole's periodic images. Each functional takes the same structure, which r²SCAN+rVV10 in our DFT code relaxed, mostly from a learned potential's proposal. Each element's binding energies are tied to one measured line, so the functionals' agreement on their size shows little, and it's their changes between members that test them. The runs have a frozen core, and on our test molecules r²SCAN's 2p shifts of Al, Si, P and S were on average 6 to 7% larger than all-electron PySCF's, by up to 0.6 eV, and some metals' were off by as large a share or more. A small shift whose initial- and final-state parts nearly cancel can be off by a larger one. A member with unlike atoms of an element gives the sort that its note names. Unless the quantity names an element, that atom can be of another element from one member to the next, as the one that binds comes first. Outside metals each face has its own zero, its vacuum level, so a change of binding energy between faces includes that of their potentials, and spectra wouldn't show it as it stands. Members can differ in their site and coverage, and their own records have the known errors."], "members": [{"member": "bare Co(0001)", "note": "2p3/2 of surface Co bonded to 9 Co, and to P of the species; its own record has a doubt; its sort is unchecked against measurements", "r²SCAN": -0.04, "RPBE": -0.05, "PBEsol": -0.07}, {"member": "bare Mo(110)", "note": "3d5/2 of surface Mo bonded to H and 10 Mo, and to P of the species; its sort is unchecked against measurements", "r²SCAN": -0.04, "RPBE": -0.07, "PBEsol": -0.09}, {"member": "bare Ru(0001)", "note": "3d5/2 of surface Ru bonded to H and 9 Ru, and to P of the species; its sort is unchecked against measurements", "r²SCAN": -0.24, "RPBE": -0.24, "PBEsol": -0.25}, {"member": "bare Rh(111)", "note": "3d5/2 of surface Rh bonded to H and 9 Rh, and to P of the species; its sort is unchecked against measurements", "r²SCAN": -0.04, "RPBE": -0.07, "PBEsol": -0.11}, {"member": "bare Ta(110)", "note": "4f7/2 of surface Ta bonded to H and 10 Ta, and to P of the species; the mean of 2 at 0.37 and 1 at 0.64 in r²SCAN; its sort is unchecked against measurements", "r²SCAN": 0.46, "RPBE": 0.42, "PBEsol": 0.41}, {"member": "bare W(110)", "note": "4f7/2 of surface W bonded to 10 W, and to P of the species; its sort is unchecked against measurements", "r²SCAN": -0.25, "RPBE": -0.25, "PBEsol": -0.24}, {"member": "bare Ir(111)", "note": "4f7/2 of surface Ir bonded to 9 Ir, and to P of the species; its sort is unchecked against measurements", "r²SCAN": -0.17, "RPBE": -0.18, "PBEsol": -0.19}], "agreement": {"margin": 0.1, "all methods": {"on_each_member's_sign": {"agree": 4, "disagree": 0, "too_close_to_tell": 3}, "on_each_pair's_order": {"agree": 13, "disagree": 0, "too_close_to_tell": 8}}, "RPBE against r²SCAN": {"on_each_member's_sign": {"agree": 4, "disagree": 0, "too_close_to_tell": 3}, "on_each_pair's_order": {"agree": 15, "disagree": 0, "too_close_to_tell": 6}, "mean_difference": -0.0171, "mean_absolute_difference_as_percent_of_the_mean_size": 9.7, "mean_absolute_difference_in_changes_between_members_as_percent_of_their_mean_size": 7.5}, "PBEsol against r²SCAN": {"on_each_member's_sign": {"agree": 4, "disagree": 0, "too_close_to_tell": 3}, "on_each_pair's_order": {"agree": 13, "disagree": 0, "too_close_to_tell": 8}, "mean_difference": -0.0314, "mean_absolute_difference_as_percent_of_the_mean_size": 19.4, "mean_absolute_difference_in_changes_between_members_as_percent_of_their_mean_size": 13.2}}}]}